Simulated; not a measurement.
{"formula": "Sc(O2)(PO4)", "space_group": "P2_1/c", "property": "band gap", "method": {"name": "HSE06, without phonons or spin–orbit coupling", "program": "dft", "known_error": "We have no test on such magnets, and in our tests on 44 magnetic insulators of 3d metals HSE06 missed the measured gap by 0.7 eV on average."}, "notes": ["The remaining notes are on the crystal's structure and ground state.", "r²SCAN can choose the wrong magnetic order, or give one to a crystal that really has none."], "structure": {"cell": {"a": 5.71, "b": 9.619, "c": 11.258, "beta": 118.69}, "sites": [["Sc", "4e", 0.1961, 0.1819, 0.1765], ["P", "4e", 0.1604, 0.6773, 0.6739], ["O", "4e", 0.0111, 0.7043, 0.5209], ["O", "4e", 0.0049, 0.2348, 0.7631], ["O", "4e", 0.2008, 0.5205, 0.7005], ["O", "4e", 0.2118, 0.0298, 0.6247], ["O", "4e", 0.2742, 0.498, 0.0394], ["O", "4e", 0.4317, 0.7509, 0.7374]], "relaxed_in": "r²SCAN", "starting_structure": "a calculated one from the Alexandria database"}, "values": {"band_gap_eV": 4.52, "gap_type": "direct", "valence_top_at": "Γ", "conduction_bottom_at": "Γ", "least_direct_gap_eV": 4.52, "sizes_of_the_largest_moments_within_atomic_spheres_μB": {"O": 0.56}}, "ground_state": {"method": "r²SCAN", "program": "dft", "energy_above_hull_meV_per_atom": 119, "band_gap_eV": 2.92, "magnetic_order": "antiferromagnetic"}, "run_times": {"this_property": ["HSE06 single point with band energies (32 atoms, 16 k-points, bands at 5 k-points, spin-polarised): 52 s on 32 vCPUs (AMD EPYC)."]}}